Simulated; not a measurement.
{"formula": "C4H9NO2S", "space_group": "P-1", "property": "orbital make-up of the electronic states", "method": {"name": "r²SCAN+rVV10, with Löwdin's projections of the states", "program": "our DFT code", "known_error": "In our tests on 61 crystals, our DFT code and VASP agreed within 0.05 eV on a centre and 1 point on a share nine times in ten, but another choice of orbitals often changes a share by 10 to 60% of itself, and typically moves a centre by 0.1 eV, or by 0.3 for an early metal's d and 0.7 for a metal's p."}, "notes": ["Our DFT code projects the states on free atoms' orbitals, made orthogonal by Löwdin's method, and our own script averages over energy, so counts and shares are approximate.", "A shell's centre is the mean energy of the middle 80% of its filled states, over all its element's atoms, and its marks are the means around their 10% and 90% points. Its count includes its share of the bonds, so a formally empty shell has one too.", "What a shell has below the lowest energy that is counted, as in the 2s bands of N, O and F, is left out, so its count can be short.", "Energies are from the valence-band top, and states are counted down to −12 eV. A shell may have gaps between its marks, so its centre is a mean and needn't be a level. Weight in a distant band can pull a mark far out, and the centre too.", "The shares of the highest filled and the lowest empty state are means over any states that are degenerate with them. Those within 0.3 eV can differ, since a flatter band nearby can outweigh that state.", "The rest of the states lies in shells that aren't named, such as most elements' outer s, or in no orbital, as between the atoms.", "The remaining notes are on the crystal's structure and ground state.", "In a crystal of molecules, the gap in r²SCAN+rVV10 was typically 35 to 45% narrower than by G₀W₀ in our tests."], "values": {"filled_shells": {"C 2p": {"electrons_per_atom": 2.6, "centre_eV": -5.38, "lower_mark_eV": -8.9, "upper_mark_eV": -2.7}, "H 1s": {"electrons_per_atom": 0.6, "centre_eV": -6.01, "lower_mark_eV": -9.7, "upper_mark_eV": -2.9}, "O 2p": {"electrons_per_atom": 4.7, "centre_eV": -3.32, "lower_mark_eV": -7.4, "upper_mark_eV": -1.1}, "N 2p": {"electrons_per_atom": 3.9, "centre_eV": -7.62, "lower_mark_eV": -9.5, "upper_mark_eV": -4.2}, "S 3p": {"electrons_per_atom": 4.3, "centre_eV": -2.13, "lower_mark_eV": -5.8, "upper_mark_eV": -0.2}}, "shares_within_0.3_eV_of_the_valence_band_top_percent": {"S 3p": 89, "C 2p": 5, "H 1s": 2, "O 2p": 1, "the rest": 2}, "shares_within_0.3_eV_of_the_conduction_band_bottom_percent": {"C 2p": 45, "O 2p": 29, "H 1s": 9, "S 3p": 5, "N 2p": 1, "the rest": 11}, "shares_of_the_highest_filled_state_percent": {"S 3p": 89, "C 2p": 5, "H 1s": 3, "the rest": 2}, "shares_of_the_lowest_empty_state_percent": {"C 2p": 42, "O 2p": 27, "H 1s": 11, "S 3p": 9, "the rest": 10}}, "structure": {"cell": {"a": 5.105, "b": 5.46, "c": 11.16, "alpha": 103.32, "beta": 92.36, "gamma": 107.48}, "sites": [["C", "2i", 0.123, 0.1503, 0.1316], ["C", "2i", 0.1437, 0.9043, 0.1697], ["C", "2i", 0.1579, 0.7486, 0.3695], ["C", "2i", 0.2336, 0.9797, 0.3092], ["H", "2i", 0.0572, 0.2513, 0.8546], ["H", "2i", 0.1391, 0.1265, 0.3544], ["H", "2i", 0.2245, 0.5842, 0.3212], ["H", "2i", 0.2591, 0.8128, 0.4645], ["H", "2i", 0.2916, 0.5236, 0.7346], ["H", "2i", 0.2919, 0.7742, 0.0054], ["H", "2i", 0.3434, 0.6144, 0.1107], ["H", "2i", 0.458, 0.0776, 0.3256], ["H", "2i", 0.4557, 0.0649, 0.8781], ["O", "2i", 0.1089, 0.813, 0.8679], ["O", "2i", 0.342, 0.3033, 0.1082], ["N", "2i", 0.3455, 0.8009, 0.099], ["S", "2i", 0.2089, 0.3766, 0.6168]], "relaxed_in": "r²SCAN+rVV10", "starting_structure": "a measured one from the Crystallography Open Database"}, "ground_state": {"method": "r²SCAN+rVV10", "program": "our DFT code", "energy_above_hull_meV_per_atom": 102, "magnetic_order": "none"}, "notes_on_the_results": {"notes": ["The remaining notes are on the crystal's structure and ground state.", "Its volume ends 5% smaller than in the measured structure from which it began. The calculation leaves out thermal and zero-point expansion."]}, "run_times": {"this_property": ["Our DFT code, r²SCAN+rVV10 single point with density of states (34 atoms, 75 k-points, 792-point k-mesh for the density of states): 59 s on 16 vCPUs (AMD EPYC)."]}}